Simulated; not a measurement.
{"formula": "NaAlSbH", "space_group": "R-3m", "property": "relaxed structure and formation energy", "method": {"name": "r²SCAN", "program": "dft", "known_error": "On compounds other than oxides and halides in our tests, it missed measured formation enthalpies by 0.06 eV per atom and volumes by 1.6% on average. Its competing phases and elements may have used any of our builds. Put on one zero, their energies agreed within 0.13 meV per atom in nine of ten, but about one magnetic run in fifty ended in another state."}, "notes": ["A learned potential took the relaxation's first steps, and DFT finished it. No distortion of lower symmetry was looked for, except any that an order of spins or orbitals brings, so the crystal may be unstable against one.", "The values with spin–orbit coupling rest on a further run, with no atom moved. All the others leave it out.", "The hull is built from a list of measured and predicted phases of these elements, in the same method. Most of those were relaxed by a learned potential and then loosely by DFT, which in a few left the potential's cell as it was.", "The formation energy leaves out zero-point energy, which matters with so much hydrogen.", "A label such as Na1 counts that element's sites, in the structure's order.", "The formation energy is relative to bcc Na, fcc Al, rhombohedral Sb and H₂ molecules.", "Our list of phases has no other structure of this formula, so none was compared.", "The gap in r²SCAN is typically 20 to 30% too narrow, by our tests.", "With spin–orbit coupling a gap in r²SCAN is usually too narrow, so it needn't be nearer the real one than the gap without."], "structure": {"cell": {"a": 4.305, "c": 33.225}, "sites": [["Na", "3a", 0, 0, 0], ["Na", "3b", 0, 0, 0.5], ["Al", "6c", 0, 0, 0.2377], ["Sb", "6c", 0, 0, 0.4], ["H", "6c", 0, 0, 0.188]], "relaxed_in": "r²SCAN", "before_relaxation": {"source": "a calculated one from the Alexandria database", "space_group": "R-3m", "cell": {"a": 4.327, "c": 33.474}, "sites": [["Na", "3a", 0, 0, 0], ["Na", "3b", 0, 0, 0.5], ["Al", "6c", 0, 0, 0.2373], ["Sb", "6c", 0, 0, 0.3999], ["H", "6c", 0, 0, 0.1876]]}}, "values": {"formation_energy_eV_per_atom": -0.381, "energy_above_hull_meV_per_atom": 0, "cohesive_energy_eV_per_atom": 2.77, "band_gap_eV": 1.93, "gap_is_direct": false, "least_direct_gap_eV": 2.52, "density_g_per_cm3": 3.23, "volume_Å3_per_atom": 22.22, "magnetic_order": "none", "formation_energy_with_spin_orbit_eV_per_atom": -0.38, "band_gap_with_spin_orbit_eV": 1.74, "least_direct_gap_with_spin_orbit_eV": 2.33, "dimensions_of_bonding": 3, "is_polar": false, "nearest_neighbours_Å": {"Al–H": 1.65, "Na–H": 2.58, "Al–Sb": 2.67, "Na–Sb": 3.32}, "neighbours": {"Na1": "6 Sb at 3.33 Å [octahedron, angles 81 to 99°]", "Na2": "6 H at 2.58 Å and 2 Sb at 3.32 Å (Sb–Na–Sb 180°)", "Al": "1 H at 1.65 Å and 3 Sb at 2.67 Å [AlHSb₃ tetrahedron]", "Sb": "3 Al at 2.67 Å and 4 Na (1 at 3.32 and 3 at 3.33 Å)", "H": "1 Al at 1.65 Å and 3 Na at 2.58 Å"}, "shortest_distances_of_other_pairs_Å": {"Na–Al": 3.43}, "lowest_mixture_of_other_formulas": [{"formula": "NaAlH4", "space_group": "I4_1/a", "share_of_atoms": 0.375, "formation_energy_eV_per_atom": -0.208, "structure_is_from": "the Materials Project"}, {"formula": "Na7Al2Sb5", "space_group": "P2_1/m", "share_of_atoms": 0.375, "formation_energy_eV_per_atom": -0.524, "structure_is_from": "the Materials Project"}, {"formula": "AlSb", "space_group": "F-43m", "share_of_atoms": 0.232, "formation_energy_eV_per_atom": -0.27, "structure_is_from": "the Materials Project"}, {"formula": "Al", "share_of_atoms": 0.018}], "energy_above_that_mixture_meV_per_atom": -44}, "notes_on_the_results": {"notes": ["Through its 6 H, Na2 shares edges with 6 Na. That count leaves out Al and Sb.", "The relaxed crystal is itself among the listed phases, one from Alexandria.", "No moments survive from a start with parallel spins.", "The band gap is indirect, from the zone-boundary point k = (0, 0, 1.5) to a point near k = (0.43, 0, 0.77). The least direct gap lies at the zone-boundary point k = (0, 0, 1.5). Here k is in the reciprocal axes of the conventional cell."]}, "run_times": {"relaxation_and_ground_state": ["The learned potential PET-MAD, first guess at the structure, which DFT may not use (8 atoms): 12 s on 4 vCPUs (AMD EPYC).", "r²SCAN single point, 3 runs (8 atoms): from 4 s (49 k-points) to 10 s (338 k-points) on 4 vCPUs (Intel Xeon), summing to 20 s.", "r²SCAN relaxation (8 atoms, 64 k-points, 6 steps): 10 s on 4 vCPUs (Intel Xeon).", "r²SCAN single point with band energies, 3 runs (8 atoms, 64 k-points): from 9 s (bands at 49 k-points) to 9 s (bands at 36 k-points) on 4 vCPUs (Intel Xeon), summing to 27 s.", "r²SCAN+SOC single point with band energies (8 atoms, 49 k-points, bands at 9 k-points): 9 s on 4 vCPUs (Intel Xeon).", "r²SCAN+SOC single point with band energies (8 atoms, 49 k-points, with a search for the band edges over many further k-points): 7 s on 16 vCPUs (Intel Xeon).", "Together these used 7.1 vCPU-minutes."]}}